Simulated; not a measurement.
{"formula": "YBi2IrO8", "space_group": "Cmmm", "property": "phonon spectrum", "method": {"name": "harmonic phonons by finite displacements in r²SCAN", "program": "Our DFT code for the forces and phonopy 4.13 for the interpolation, with our own scripts for the force constants and sums", "known_error": "In our tests of r²SCAN, 11 of 136 crystals with a measured structure had an imaginary mode, and in 7 crystals whose lowest mode was at 20i to 73i cm⁻¹, VASP's lay within 9 cm⁻¹ of it."}, "notes": ["The force constants are from frozen waves at 6 distinct wavevectors, on a superlattice that is at least 9 Å across. The softest waves were calculated again with more k-points.", "The electrons are smeared by 0.15 eV, which weakens any anomaly that comes from the Fermi surface.", "The zone's boundary is listed only where a wave doubles the cell.", "The k-points can move a metal's low modes far: in our tests a denser mesh raised one by half in one metal, and made a large imaginary one real in another.", "The spectrum is that of this magnetic state, and weak moments that the real metal lacks could hide an instability.", "The dispersion's lines are in the reciprocal axes of the conventional cell, and run from Γ up to the wave that doubles the primitive cell. A point with * is interpolated, which is least sure for the lowest branches, and can make a real mode imaginary. On a superlattice under 10 Å across, a low mode with * can be off by half or more, as one was in our test of HfVGe.", "A negative frequency is an imaginary one.", "Wavevectors q are in the reciprocal axes of the conventional cell.", "The vibrations are calculated without spin–orbit coupling, which can shift them with such heavy atoms.", "The remaining notes are on the crystal's structure and ground state.", "Without a U, r²SCAN can turn an insulating oxide or halide with moments into a metal.", "The magnetic orders were compared without spin–orbit coupling, which is strong on Ir, and can change which is lowest.", "r²SCAN can give a metal moments that are too large, or that the real one lacks, and can choose the wrong order."], "caution": "Some of these results are doubtful; see the notes after them.", "values": {"has_imaginary_modes": true, "most_imaginary_frequency_cm-1": -54, "most_imaginary_at": "q = (1/2, 1/2, 1/2)", "highest_frequency_cm-1": 639, "optical_frequencies_at_gamma_cm-1": [44, 55, 81, 82, 108, 125, 132, 168, 168, 187, 190, 190, 208, 215, 241, 274, 307, 312, 373, 374, 400, 409, 425, 429, 446, 449, 483, 488, 505, 544, 549, 562, 611], "frequencies_at_zone_boundary_cm-1": {"q = (1/2, 1/2, 1/2)": [-54, 76, 88, 90, 90, 92, 94, 113, 120, 121, 139, 156, 183, 183, 196, 203, 232, 241, 286, 286, 336, 338, 345, 371, 388, 402, 429, 458, 470, 500, 502, 508, 519, 553, 584, 629], "q = (1, 0, 1/2)": [26, 40, 75, 78, 107, 110, 110, 119, 126, 128, 132, 160, 163, 169, 222, 230, 238, 242, 265, 282, 313, 345, 355, 380, 399, 406, 422, 456, 461, 462, 478, 496, 522, 540, 616, 619], "q = (0, 0, 1/2)": [41, 53, 56, 64, 83, 106, 112, 124, 128, 129, 149, 163, 166, 177, 196, 203, 206, 256, 273, 276, 306, 340, 353, 380, 409, 416, 426, 452, 456, 480, 500, 539, 548, 554, 555, 614], "q = (1, 0, 0)": [42, 44, 45, 46, 71, 83, 106, 116, 121, 128, 133, 186, 186, 190, 203, 207, 217, 254, 268, 282, 316, 374, 375, 407, 409, 430, 436, 441, 450, 456, 467, 495, 508, 522, 609, 627], "q = (1/2, 1/2, 0)": [47, 51, 62, 75, 80, 89, 104, 118, 119, 126, 129, 142, 149, 201, 206, 211, 227, 232, 290, 292, 302, 347, 356, 410, 412, 420, 438, 447, 462, 494, 500, 512, 524, 555, 566, 619]}, "dispersion_cm-1": {"(ζ, 0, 0)": {"ζ = 0": [0, 0, 0, 44, 55, 81, 82, 108, 125, 132, 168, 168, 187, 190, 190, 208, 215, 241, 274, 307, 312, 373, 374, 400, 409, 425, 429, 446, 449, 483, 488, 505, 544, 549, 562, 611], "ζ = 1/12*": [-1, 10, 23, 47, 55, 81, 83, 106, 126, 133, 168, 168, 183, 190, 193, 208, 214, 240, 274, 304, 312, 372, 373, 402, 411, 424, 429, 447, 450, 483, 488, 505, 544, 549, 562, 612], "ζ = 1/2*": [29, 42, 52, 54, 82, 88, 102, 109, 122, 143, 154, 168, 182, 192, 209, 211, 212, 227, 267, 272, 318, 355, 361, 414, 417, 431, 451, 452, 466, 481, 495, 507, 508, 531, 585, 618], "ζ = 1": [42, 44, 45, 46, 71, 83, 106, 116, 121, 128, 133, 186, 186, 190, 203, 207, 217, 254, 268, 282, 316, 374, 375, 407, 409, 430, 436, 441, 450, 456, 467, 495, 508, 522, 609, 627]}, "(0, ζ, 0)": {"ζ = 0": [0, 0, 0, 44, 55, 81, 82, 108, 125, 132, 168, 168, 187, 190, 190, 208, 215, 241, 274, 307, 312, 373, 374, 400, 409, 425, 429, 446, 449, 483, 488, 505, 544, 549, 562, 611], "ζ = 1/2*": [26, 51, 53, 65, 78, 88, 90, 110, 111, 117, 140, 143, 167, 188, 210, 222, 230, 237, 293, 296, 322, 362, 374, 389, 409, 409, 424, 436, 451, 467, 489, 523, 532, 553, 563, 628], "ζ = 1": [42, 44, 45, 46, 71, 83, 106, 116, 121, 128, 133, 186, 186, 190, 203, 207, 217, 254, 268, 282, 316, 374, 375, 407, 409, 430, 436, 441, 450, 456, 467, 495, 508, 522, 609, 627]}, "(0, 0, ζ)": {"ζ = 0": [0, 0, 0, 44, 55, 81, 82, 108, 125, 132, 168, 168, 187, 190, 190, 208, 215, 241, 274, 307, 312, 373, 374, 400, 409, 425, 429, 446, 449, 483, 488, 505, 544, 549, 562, 611], "ζ = 1/4*": [28, 33, 58, 63, 68, 72, 107, 107, 125, 130, 163, 169, 177, 179, 198, 200, 211, 249, 274, 293, 309, 354, 367, 396, 408, 410, 435, 441, 454, 481, 494, 525, 546, 551, 561, 613], "ζ = 1/2": [41, 53, 56, 64, 83, 106, 112, 124, 128, 129, 149, 163, 166, 177, 196, 203, 206, 256, 273, 276, 306, 340, 353, 380, 409, 416, 426, 452, 456, 480, 500, 539, 548, 554, 555, 614]}}, "density_of_states": {"bin_width_cm-1": 40, "percent_of_modes": [2, 10, 12, 9, 8, 8, 4, 6, 5, 4, 7, 8, 7, 5, 2, 3], "percent_imaginary": 0.2}, "mean_frequency_cm-1": null, "zero_point_energy_meV_per_atom": null, "vibrational_entropy_J_per_K_mol_atoms": null, "isochoric_heat_capacity_J_per_K_mol_atoms": null}, "structure": {"cell": {"a": 7.023, "b": 7.095, "c": 6.79}, "sites": [["Y", "2a", 0, 0, 0], ["Bi", "4l", 0, 0.5, 0.2549], ["Ir", "2d", 0, 0, 0.5], ["O", "4i", 0, 0.3151, 0], ["O", "4j", 0, 0.2676, 0.5], ["O", "8o", 0.1832, 0, 0.2772]], "relaxed_in": "r²SCAN", "starting_structure": "a calculated one from the Alexandria database"}, "ground_state": {"method": "r²SCAN", "program": "our DFT code", "energy_above_hull_meV_per_atom": 100, "magnetic_order": "antiferromagnetic"}, "notes_on_the_results": {"notes": ["There are imaginary modes at 1 of the 6 wavevectors that were calculated. The lowest calculated mode is 54i cm⁻¹ at q = (1/2, 1/2, 1/2). It has 53% of its kinetic energy on Ir and 46% on O. O moves furthest. So in r²SCAN the crystal would distort at 0 K, but that functional can invent such a mode in a magnetic metal. In our test it gave a stable ferromagnet (hcp Co) a mode of about 250i cm⁻¹ in two codes, where PBEsol has a real one at 266 cm⁻¹.", "The sums over the modes don't count as values, since they need every mode to be real. With every imaginary mode, which is 0.2% of all, taken as a real one of the same size, the sums over the zone give a mean frequency of 286 cm⁻¹, a zero-point energy of 53.2 meV per atom, and at 298 K an entropy of 25.4 and a heat capacity of 20.6 J/(K·mol of atoms). The lowest gap in the spectrum runs from 257 to 265 cm⁻¹.", "It's calculated as a metal, without LO–TO splitting, so if the real crystal has a gap, the top of each band of modes may be too low.", "The forces are those of its calculated antiferromagnetic order at 0 K.", "The remaining notes are on the crystal's structure and ground state.", "The crystal's relaxation began in space group P2/m with 12 atoms in the primitive cell, and ended within 0.03 Å of the higher symmetry of space group Cmmm.", "Spin–orbit coupling takes the ground state's density of states at the Fermi level from 0.21 to 0.26 per eV per atom."]}, "run_times": {"this_property": ["Our DFT code, r²SCAN single point, 71 runs (spin-polarised): from 42 s (24 atoms, 6×6×6 k-mesh) to 25 min (48 atoms, 192 k-points) on 16 vCPUs, summing to 8.2 h.", "phonopy, phonon spectrum and thermal properties from given force constants (12 atoms): 2 s on 4 vCPUs (Intel Xeon).", "phonopy, phonon density of states from given force constants (12 atoms): 1 s on 4 vCPUs (Intel Xeon).", "phonopy, phonon dispersion from given force constants (12 atoms): 1 s on 4 vCPUs (Intel Xeon).", "Together these used 131 vCPU-hours."]}}